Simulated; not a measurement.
{"formula": "SiSe2", "space_group": "Ibam", "property": "an insulator's gap by self-consistent GW, with excitons in the screening", "method": {"name": "QSGW with the vertex, starting from the crystal as relaxed in r²SCAN+rVV10", "program": "VASP 6.6.1; our DFT code", "as_run": ["QSGW with the vertex, by VASP on top of our DFT code's G₀W₀, on the structure that r²SCAN+rVV10 relaxed in our DFT code, without spin–orbit coupling or phonons. Starting from HSE06, the levels and orbitals are iterated in both G and the screening, first plainly and then with the attraction between electrons and holes in the screening."], "by_quantity": ["band gap, least direct gap: QSGW with the vertex"], "in_general": "Quasiparticle self-consistent GW, with a vertex that adds the attraction between electrons and holes to its screening, and so removes most of plain QSGW's excess. A like method missed measured gaps by 0.3 eV on average over 101 crystals (Großmann and colleagues, 2025). Spin–orbit coupling and phonons, which both narrow gaps, are left out. Our DFT code calculates the first step and VASP the further cycles. Our own scripts extrapolate the first step in plane waves and k-points, add the cycles' change, corrected for their coarse mesh, and interpolate onto denser bands.", "caveats": ["The vertex's step is from 8 k-points, with 16 filled bands and 78 empty ones. The numerical error is about ±0.16 eV, its largest part from the vertex's bands and cycles.", "Those differ slightly, which adds to the error of any difference between the runs, and can by itself fail a check."]}, "notes": ["QSGW with the vertex, by VASP on top of our DFT code's G₀W₀, on the structure that r²SCAN+rVV10 relaxed in our DFT code, without spin–orbit coupling or phonons. Starting from HSE06, the levels and orbitals are iterated in both G and the screening, first plainly and then with the attraction between electrons and holes in the screening.", "The attraction between electrons and holes makes the electrons screen more strongly, and that is what narrows the gap."], "structure": {"cell": {"a": 5.999, "b": 9.57, "c": 5.849}, "sites": [["Si", "4a", 0, 0, 0.25], ["Se", "8j", 0.2146, 0.1244, 0]], "relaxed_in": "r²SCAN+rVV10", "starting_structure": "a measured one from the Crystallography Open Database"}, "values": {"band_gap_by_QSGW_with_the_vertex_in_eV": 3.59, "least_direct_gap_by_QSGW_with_the_vertex_in_eV": 3.84}, "notes_on_the_results": {"notes": ["Band gap by QSGW with the vertex: 3.59 eV, indirect, from a point near k = (0.6, 0, 0) to the zone-boundary point k = (0, 1, 0). The least direct gap is 3.84 eV, at the zone-boundary point k = (0, 1, 0). Here k is in the reciprocal axes of the conventional cell.", "Between the two edge states HSE06 gives a gap of 2.63 eV, one step of GW from it gives 3.70, QSGW gives 4.05 and QSGW with the vertex gives 3.59."], "on_the_method": {"uncertainty_of_the_calculation": {"band gap": "0.16 eV"}}}, "run_times": {"this_calculation": ["Our DFT code, G₀W₀@HSE06 quasiparticle energies with their ground state, 2 runs (6 atoms, 417 bands, 100 eV screening cutoff): 26 s (16 k-points) and 57 s (36 k-points) on 4 vCPUs (AMD EPYC).", "Our DFT code, G₀W₀@r²SCAN quasiparticle energies with their ground state (6 atoms, 4 k-points, 417 bands, 100 eV screening cutoff): 9 s on 4 vCPUs (Intel Xeon).", "Our DFT code, G₀W₀@r²SCAN quasiparticle energies with their ground state, 3 runs (6 atoms, 4 k-points): from 46 s (446 bands, 105 eV screening cutoff) to 6.0 min (1,634 bands, 260 eV screening cutoff) on 4 vCPUs (Intel Xeon), summing to 8.8 min.", "Our DFT code, r²SCAN+rVV10 single point with band energies (6 atoms, 72 k-points, bands at 12 k-points): 4 s on 4 vCPUs (Intel Xeon)."]}}